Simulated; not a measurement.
{"formula": "LaY4Sb5", "space_group": "Immm", "property": "relaxed structure and formation energy", "method": {"name": "r²SCAN+rVV10", "program": "dft"}, "notes": ["A learned potential took the relaxation's first steps, and DFT finished it. No distortion of lower symmetry was looked for, except any that an order of spins or orbitals brings, so the crystal may be unstable against one.", "The values with spin–orbit coupling rest on a further run, with no atom moved. All the others leave it out.", "The hull is built from a list of measured and predicted phases of these elements, in the same method. Most of those were relaxed by a learned potential and then loosely by DFT, which in a few left the potential's cell as it was.", "In our tests the cohesive energies of 22 transition metals missed by 0.4 eV per atom on average, and a compound carries its elements' errors in proportion.", "The states at the Fermi level are averaged over about 0.1 eV.", "A label such as Y1 counts that element's sites, in the structure's order.", "The formation energy is relative to double hcp La, hcp Y (ferromagnetic in r²SCAN+rVV10, unlike the real metal; the moments lower that metal by about 40 meV per Y atom) and rhombohedral Sb.", "Our list of phases has no other structure of this formula, so none was compared."], "structure": {"cell": {"a": 4.42, "b": 6.263, "c": 22.107}, "sites": [["La", "2a", 0, 0, 0], ["Y", "4i", 0, 0, 0.2026], ["Y", "4i", 0, 0, 0.3993], ["Sb", "2d", 0.5, 0, 0.5], ["Sb", "4j", 0.5, 0, 0.1051], ["Sb", "4j", 0.5, 0, 0.3007]], "relaxed_in": "r²SCAN+rVV10", "before_relaxation": {"source": "a calculated one from the Alexandria database", "space_group": "Immm", "cell": {"a": 4.438, "b": 6.287, "c": 22.174}, "sites": [["La", "2a", 0, 0, 0], ["Y", "4i", 0, 0, 0.2026], ["Y", "4i", 0, 0, 0.3993], ["Sb", "2d", 0.5, 0, 0.5], ["Sb", "4j", 0.5, 0, 0.1049], ["Sb", "4j", 0.5, 0, 0.3007]]}}, "values": {"formation_energy_eV_per_atom": -1.415, "energy_above_hull_meV_per_atom": 13, "cohesive_energy_eV_per_atom": 4.97, "band_gap_eV": 0.0, "states_at_fermi_level_per_eV_per_atom": 0.11, "unenhanced_sommerfeld_coefficient_mJ_per_K2_per_mol_of_atoms": 0.25, "density_g_per_cm3": 5.99, "volume_Å3_per_atom": 30.6, "magnetic_order": "none", "formation_energy_with_spin_orbit_eV_per_atom": -1.417, "band_gap_with_spin_orbit_eV": 0.0, "states_at_fermi_level_with_spin_orbit_per_eV_per_atom": 0.11, "dimensions_of_bonding": 3, "is_polar": false, "nearest_neighbours_Å": {"Y–Sb": 3.09, "La–Sb": 3.13}, "neighbours": {"La": "6 Sb (2 at 3.13 and 4 at 3.21 Å) [octahedron]", "Y1": "6 Sb (2 at 3.09, 2 at 3.10 and 2 at 3.13 Å) [octahedron]", "Y2": "6 Sb (2 at 3.10, 2 at 3.13 and 2 at 3.14 Å) [octahedron]", "Sb1": "2 La at 3.13 Å and 4 Y at 3.14 Å", "Sb2": "4 Y (2 at 3.09 and 2 at 3.13 Å) and 2 La at 3.21 Å", "Sb3": "6 Y (4 at 3.10 and 2 at 3.13 Å) [octahedron]"}, "lowest_mixture_of_other_formulas": [{"formula": "YSb", "space_group": "Fm-3m", "share_of_atoms": 0.8, "formation_energy_eV_per_atom": -1.405, "structure_is_from": "the Materials Project"}, {"formula": "LaSb", "space_group": "Fm-3m", "share_of_atoms": 0.2, "formation_energy_eV_per_atom": -1.52, "structure_is_from": "the Materials Project"}], "energy_above_that_mixture_meV_per_atom": 13}, "notes_on_the_results": {"notes": ["The relaxed crystal is itself among the listed phases, one from Alexandria.", "No lower state came from starting with parallel spins.", "Its electrons could fill whole bands, but these overlap the next by at least 0.72 eV."], "on_the_method": {"known_error": "On compounds with a large volume per atom in our tests, it missed measured formation enthalpies by 0.06 eV per atom and volumes by 1.7% on average. Its competing phases and elements may have used any of our builds. Put on one zero, their energies agreed within 0.13 meV per atom in nine of ten, but about one magnetic run in fifty ended in another state."}}, "run_times": {"relaxation_and_ground_state": ["The learned potential PET-MAD, first guess at the structure, which DFT may not use (10 atoms): 12 s on 4 vCPUs (Intel Xeon).", "r²SCAN+rVV10 single point, 2 runs (10 atoms): 13 s (25 k-points, spin-polarised) and 13 s (120 k-points, light settings) on 4 vCPUs (AMD EPYC).", "r²SCAN+rVV10 single point, 3 runs (10 atoms): from 8 s (120 k-points, spin-polarised, light settings) to 11 s (336 k-points) on 16 vCPUs (AMD EPYC), summing to 28 s.", "r²SCAN+rVV10 relaxation (10 atoms, 120 k-points, 4 steps): 11 s on 16 vCPUs (AMD EPYC).", "r²SCAN+rVV10 single point with band energies (10 atoms, 200 k-points, bands at 156 k-points): 16 s on 16 vCPUs (AMD EPYC).", "r²SCAN+rVV10 single point with density of states (10 atoms, 64 k-points, 512-point k-mesh for the density of states): 10 s on 16 vCPUs (AMD EPYC).", "r²SCAN+rVV10+SOC single point with density of states (10 atoms, 64 k-points, 512-point k-mesh for the density of states): 29 s on 16 vCPUs (AMD EPYC).", "Together these used 28 vCPU-minutes."]}}